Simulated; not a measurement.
{"material": "amorphous Si₃₀Ga₂₆Zn₂₅W₁₉ oxide", "nominal_atomic_percent": {"Ga": 9.25, "O": 64.41, "Si": 10.68, "W": 6.76, "Zn": 8.9}, "how_its_cells_were_made": "The learned potential PET-MAD-S 1.6 cooled 6 melts of about 101 atoms (starting temperature 3700 to 4200 K) at 80 to 92 K/ps, with its pressure corrected to DFT's, to 45% of their starting temperature, and then to 300 K in a few ps. VASP, in r²SCAN+rVV10 without spin, then relaxed each glass's atoms and volume at 0 K. Springs kept the hot anions from pairing. So fast a quench leaves more disorder than a real glass has, and the composition may really crystallise or unmix.", "cell": "Number 1 of 6. One cell's values scatter about the glass's.", "atoms_in_the_cell": {"Ga": 10, "O": 67, "Si": 11, "W": 7, "Zn": 9}, "structure": {"method": "A learned potential's quench, last relaxed in r²SCAN+rVV10 by our DFT code.", "cubic_cell_side_angstrom": 11.387, "positions_angstrom": {"Ga": [[1.41, 4.82, 6.05], [1.26, 0.04, 7.45], [6.71, 10.72, 7.96], [8.75, 8.85, 9.0], [3.65, 5.41, 8.29], [9.87, 3.41, 6.08], [2.42, 7.72, 10.44], [0.66, 8.34, 3.6], [3.93, 6.93, 5.55], [2.67, 5.93, 3.07]], "O": [[8.12, 6.53, 3.29], [3.38, 10.22, 3.0], [10.16, 4.5, 2.84], [6.91, 6.21, 7.47], [2.25, 0.99, 3.95], [11.09, 1.98, 2.5], [3.9, 1.54, 5.91], [0.25, 6.16, 7.08], [8.42, 10.36, 8.11], [5.44, 6.05, 5.2], [6.13, 1.99, 4.64], [2.92, 10.65, 7.22], [4.17, 5.58, 2.03], [10.65, 5.41, 9.81], [2.19, 7.66, 2.84], [7.12, 4.2, 5.77], [11.25, 8.04, 5.22], [5.22, 8.59, 3.2], [9.72, 8.31, 10.48], [1.82, 4.46, 2.26], [2.55, 6.11, 9.63], [8.16, 0.94, 2.45], [1.95, 8.27, 6.9], [8.84, 2.47, 4.93], [1.42, 0.6, 9.27], [8.09, 11.06, 11.21], [2.47, 6.0, 4.92], [4.07, 11.34, 0.16], [10.33, 1.22, 8.76], [4.43, 2.81, 2.06], [2.17, 4.43, 7.67], [2.21, 3.38, 4.85], [10.3, 10.99, 1.57], [4.02, 7.09, 7.41], [5.94, 11.06, 9.62], [6.33, 10.57, 1.47], [11.26, 1.35, 11.27], [7.1, 8.14, 9.3], [8.13, 5.73, 9.61], [6.24, 0.74, 6.93], [0.82, 10.13, 3.68], [3.84, 8.79, 5.34], [6.37, 4.75, 0.71], [9.72, 7.81, 7.66], [3.8, 7.53, 0.28], [1.02, 8.4, 0.06], [5.49, 6.15, 9.87], [8.38, 9.26, 2.44], [5.38, 9.47, 7.44], [4.97, 4.5, 7.41], [9.03, 3.57, 10.88], [3.33, 8.99, 9.35], [1.5, 0.17, 1.59], [0.04, 10.06, 7.19], [7.5, 3.54, 3.08], [3.92, 4.5, 11.15], [6.23, 1.8, 0.17], [11.24, 4.15, 5.21], [9.45, 3.95, 7.69], [2.31, 2.43, 0.29], [6.33, 7.34, 0.98], [5.26, 10.95, 4.74], [11.08, 10.38, 10.19], [0.58, 8.12, 9.02], [1.23, 1.45, 6.35], [10.84, 7.3, 2.6], [9.17, 5.98, 0.62]], "Si": [[5.37, 0.95, 5.62], [6.06, 5.23, 6.47], [2.43, 1.85, 5.34], [11.38, 0.82, 1.41], [11.24, 0.54, 9.85], [6.87, 6.59, 9.05], [1.97, 11.06, 3.09], [4.5, 9.68, 4.15], [11.26, 8.77, 10.35], [9.28, 5.12, 10.6], [7.31, 3.07, 4.63]], "W": [[3.66, 9.04, 7.6], [5.86, 0.09, 11.35], [8.44, 10.82, 1.56], [9.56, 6.09, 2.38], [5.25, 6.08, 0.41], [0.12, 8.22, 7.01], [3.2, 3.67, 1.16]], "Zn": [[9.25, 2.55, 2.85], [9.74, 5.87, 7.93], [6.38, 3.04, 1.64], [3.68, 8.54, 1.84], [2.54, 0.7, 10.83], [0.65, 3.39, 3.54], [6.95, 8.03, 2.71], [9.45, 2.76, 9.26], [0.91, 5.46, 8.88]]}}, "density": {"method": "The volume that VASP's r²SCAN+rVV10 gave after the learned potential's quench.", "known_error": "It was 4% from the measured density (root mean square) in 45 oxide glasses and dense films.", "g_per_cm3": 4.45}, "thermal_conductivity": {"method": "Calculated by the harmonic theory of Allen and Feldman, in r²SCAN+rVV10 without spin, by our plane-wave PAW DFT code. That relaxed the cell's atoms again at its volume, to 0.003 eV/Å, and found its force constants by perturbation theory, at 500 eV and Γ. They were interpolated to 4×4×4 wavevectors, with the long-ranged forces of the Born charges. A mode's diffusivity sums its couplings to the others by the heat flux, and we gave that sum's delta function a Gaussian's standard deviation of 1.1 meV, which is four spacings of the lower half of the modes. The modes have Bose–Einstein statistics, and the structure is frozen at every temperature. Anharmonicity, the long free paths of sound waves, any electrons' heat and a film's interfaces are left out.", "known_error": "It usually reads low, and it failed its check on films. For about 55 bulk oxide glasses at room temperature, it gave a median 0.8 of the measured value, and 0.65 to 1.1 for eight in ten. About a quarter of those were measured as diffusivities, which we multiplied by our own heat capacities. For 19 oxide and nitride films the median was 0.8 too, but that range was 0.5 to 1.6, and it predicted the changes between one laboratory's films no better than assuming none. In–Zn and In–Ga–Zn oxides read 0.45 to 0.75, and no oxide of Hf or Zr could be checked. Other temperatures are nearly unchecked, and the cold values can be much lower still, as Si₃N₄'s was at 100 K.", "at_300_k_w_per_m_k": 0.559, "along_x_y_and_z_at_300_k_w_per_m_k": [0.582, 0.538, 0.557], "by_temperature_w_per_m_k": {"100 K": 0.326, "150 K": 0.422, "200 K": 0.484, "250 K": 0.527, "300 K": 0.559, "400 K": 0.602, "500 K": 0.628, "600 K": 0.645}}, "dielectric_response": {"method": "Perturbation theory in r²SCAN+rVV10 by our DFT code, on a shifted 2×2×2 mesh, with the ions' part from the harmonic modes at Γ. One soft mode can dominate that part in a cell.", "known_error": "These weren't themselves checked against measurements. In 356 oxide cells both constants were a median 2% above those of a method in VASP, whose static constant erred by about 25% against measured oxides. That one was 1.6 to 1.8 times too high for five of nine films with much La or Zr, and only 0.4 to 0.6 of the four highest measured constants, those of Nb₂O₅, SrTa₂O₆, LaLuO₃ and a bismuth borate.", "electronic_dielectric_constant": 3.02, "static_dielectric_constant": 8.11, "mean_born_charges_e": {"Ga": 2.89, "O": -1.79, "Si": 3.36, "W": 4.94, "Zn": 2.17}}, "run_times": ["r²SCAN+rVV10 relaxation, perturbation theory with a field and Allen–Feldman sums in our DFT code (104 atoms): 500 s on 16 vCPUs (AMD EPYC)."]}